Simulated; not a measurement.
{"formula": "C15H9I2N", "space_group": "P-1", "property": "relaxed structure and formation energy", "method": {"name": "r²SCAN+rVV10", "program": "dft", "known_error": "On molecular and organic crystals with hydrogen in our tests, none with a Hubbard U, it put 14 formation energies 0.1 eV per atom below their measured enthalpies, and made volumes 5% too small, on average. Its competing phases and elements may have used any of our builds. Put on one zero, their energies agreed within 0.13 meV per atom in nine of ten, but about one magnetic run in fifty ended in another state."}, "notes": ["The values with spin–orbit coupling rest on a further run, with no atom moved. All the others leave it out.", "The hull is built from a list of measured and predicted phases of these elements, in the same method. Most of those were relaxed by a learned potential and then loosely by DFT, which in a few left the potential's cell as it was.", "The formation energy leaves out zero-point energy, which matters with so much hydrogen.", "The cohesive energy is relative to free atoms, and not to free molecules.", "An organic compound can lie far above the hull and still keep, since its bonds change only over high barriers.", "The groups are judged by their atoms' distances, and leave out bonds to metals.", "A label such as C1 counts that element's sites, in the structure's order.", "The formation energy is relative to graphite, H₂ molecules, N₂ molecules and solid I₂.", "Our list of phases has no other structure of this formula, so none was compared.", "In a crystal of molecules, the gap in r²SCAN+rVV10 was typically 35 to 45% narrower than by G₀W₀ in our tests."], "values": {"formation_energy_eV_per_atom": 0.087, "energy_above_hull_meV_per_atom": 260, "cohesive_energy_eV_per_atom": 5.26, "band_gap_eV": 2.83, "gap_is_direct": false, "least_direct_gap_eV": 2.84, "density_g_per_cm3": 2.31, "volume_Å3_per_atom": 12.18, "magnetic_order": "none", "formation_energy_with_spin_orbit_eV_per_atom": 0.089, "band_gap_with_spin_orbit_eV": 2.73, "least_direct_gap_with_spin_orbit_eV": 2.73, "covalent_groups_of_non_metals_per_formula_unit": {"C15H9I2N": 1}, "dimensions_of_bonding": 0, "is_polar": false, "nearest_neighbours_Å": {"C–H": 1.08, "C–N": 1.3, "C–C": 1.37, "C–I": 2.11}, "neighbours": {"C1, C2 and C7": "3 C at 1.38 to 1.48 Å", "C3, C4, C6, C8, C9, C12, C13, C14 and C15": "1 H at 1.08 to 1.09 Å and 2 C at 1.37 to 1.41 Å (C–C–C 120 to 121°)", "C5": "2 C at 1.38 and 1.42 Å (121° apart) and 1 I at 2.11 Å", "C10": "1 N at 1.30 Å, 1 C at 1.42 Å (N–C–C 126°) and 1 I at 2.13 Å", "C11": "1 N at 1.36 Å and 2 C at 1.41 and 1.43 Å", "H1, H2, H3, H4, H5, H6, H7, H8 and H9": "1 C at 1.08 to 1.09 Å", "N": "2 C at 1.30 and 1.36 Å (118° apart)", "I1 and I2": "1 C at 2.11 to 2.13 Å"}, "lowest_mixture_of_other_formulas": [{"formula": "C", "share_of_atoms": 0.509}, {"formula": "CH4", "space_group": "I-43m", "share_of_atoms": 0.232, "formation_energy_eV_per_atom": -0.258, "structure_is_from": "the Materials Project"}, {"formula": "NH4I3", "space_group": "Pnma", "share_of_atoms": 0.148, "formation_energy_eV_per_atom": -0.387, "structure_is_from": "the Materials Project"}, {"formula": "NH4I", "space_group": "P4/nmm", "share_of_atoms": 0.111, "formation_energy_eV_per_atom": -0.499, "structure_is_from": "the Materials Project"}], "energy_above_that_mixture_meV_per_atom": 260}, "structure": {"cell": {"a": 7.977, "b": 9.525, "c": 10.103, "alpha": 105.12, "beta": 97.01, "gamma": 113.4}, "sites": [["C", "2i", 0.0234, 0.2637, 0.3124], ["C", "2i", 0.0392, 0.2107, 0.5364], ["C", "2i", 0.036, 0.8286, 0.3513], ["C", "2i", 0.0663, 0.1483, 0.7534], ["C", "2i", 0.0556, 0.7639, 0.5767], ["C", "2i", 0.0784, 0.5763, 0.8108], ["C", "2i", 0.0785, 0.7233, 0.8132], ["C", "2i", 0.1752, 0.5661, 0.9289], ["C", "2i", 0.1784, 0.8603, 0.9349], ["C", "2i", 0.2086, 0.2755, 0.3254], ["C", "2i", 0.223, 0.2232, 0.5333], ["C", "2i", 0.2482, 0.1632, 0.7505], ["C", "2i", 0.2742, 0.7027, 0.0501], ["C", "2i", 0.2772, 0.8504, 0.0527], ["C", "2i", 0.3249, 0.1995, 0.6425], ["H", "2i", 0.0064, 0.1194, 0.8391], ["H", "2i", 0.0007, 0.47, 0.7164], ["H", "2i", 0.1767, 0.8412, 0.349], ["H", "2i", 0.1709, 0.4505, 0.9272], ["H", "2i", 0.178, 0.9748, 0.9383], ["H", "2i", 0.3281, 0.1448, 0.8336], ["H", "2i", 0.3463, 0.692, 0.1423], ["H", "2i", 0.3555, 0.9584, 0.1461], ["H", "2i", 0.4639, 0.2098, 0.6371], ["N", "2i", 0.3043, 0.2578, 0.4277], ["I", "2i", 0.319, 0.7621, 0.5755], ["I", "2i", 0.3521, 0.3351, 0.1686]], "relaxed_in": "r²SCAN+rVV10", "before_relaxation": {"source": "a measured one from the Crystallography Open Database", "space_group": "P-1", "cell": {"a": 8.018, "b": 9.674, "c": 10.139, "alpha": 106.76, "beta": 96.67, "gamma": 111.51}, "sites": [["C", "2i", 0.0132, 0.2612, 0.3134], ["C", "2i", 0.03, 0.2089, 0.536], ["C", "2i", 0.0447, 0.83, 0.3526], ["C", "2i", 0.0575, 0.1499, 0.7519], ["C", "2i", 0.0662, 0.7672, 0.5773], ["C", "2i", 0.0804, 0.5793, 0.811], ["C", "2i", 0.0879, 0.7259, 0.8123], ["C", "2i", 0.1759, 0.5696, 0.9289], ["C", "2i", 0.1929, 0.8612, 0.9313], ["C", "2i", 0.1985, 0.2744, 0.3271], ["C", "2i", 0.2126, 0.2239, 0.5342], ["C", "2i", 0.2399, 0.1683, 0.7514], ["C", "2i", 0.2811, 0.7046, 0.0475], ["C", "2i", 0.2905, 0.8511, 0.0483], ["C", "2i", 0.3164, 0.2041, 0.6447], ["H", "2i", 0.0051, 0.1232, 0.8254], ["H", "2i", 0.01, 0.4861, 0.7296], ["H", "2i", 0.1673, 0.8421, 0.3506], ["H", "2i", 0.169, 0.4691, 0.928], ["H", "2i", 0.1982, 0.9614, 0.933], ["H", "2i", 0.3105, 0.1559, 0.8255], ["H", "2i", 0.3462, 0.6972, 0.1278], ["H", "2i", 0.3637, 0.9446, 0.1288], ["H", "2i", 0.4394, 0.2157, 0.6449], ["N", "2i", 0.2951, 0.2582, 0.4293], ["I", "2i", 0.3276, 0.7652, 0.5759], ["I", "2i", 0.3407, 0.3324, 0.1734]]}}, "measured": ["Measured at 103 K: a = 8.018 Å, b = 9.674 Å, c = 10.139 Å, α = 106.76°, β = 96.67° and γ = 111.51° (Journal of Organic Chemistry, 2011; COD 4026052). The relaxed volume is 3.1% smaller. In the measured cell, the relaxed fractional coordinates put every atom but H within 0.13 Å of its measured place, and every H within 0.25 Å. A measured place of H is often rough, above all where it was found with X-rays, which hardly see H and put it too near the atom that it is bonded to."], "notes_on_the_results": {"notes": ["DFT reaches this structure both by itself and after a learned potential has taken the relaxation's first steps. No distortion of lower symmetry was looked for, except any that an order of spins or orbitals brings, so the crystal may be unstable against one.", "The strongest bonds, judged by their lengths, form separate C₁₅H₉NI₂ groups, and the shortest contact between those is H–H at 2.20 Å. Between atoms other than H it is N–I at 3.09 Å.", "No moments survive from a start with parallel spins.", "The band gap is indirect, from the zone-boundary point k = (0.5, 0, 0) to the zone-boundary point k = (0.5, 0, −0.5). The least direct gap lies at the zone-boundary point k = (0.5, 0, 0). Here k is in the reciprocal axes of the conventional cell."]}, "run_times": {"relaxation_and_ground_state": ["The learned potential PET-MAD, first guess at the structure, which DFT may not use (54 atoms): 40 s on 4 vCPUs (AMD EPYC).", "r²SCAN+rVV10 single point, 3 runs (54 atoms): from 9 s (12 k-points) to 57 s (18 k-points, spin-polarised) on 16 vCPUs, summing to 1.9 min.", "r²SCAN+rVV10 relaxation, 5 runs (54 atoms): from 14 s (12 k-points, 9 steps) to 62 s (18 k-points, 14 steps) on 16 vCPUs, summing to 2.3 min.", "r²SCAN+rVV10 single point with band energies, 3 runs (54 atoms, 18 k-points): from 14 s (bands at 46 k-points) to 18 s (bands at 78 k-points) on 16 vCPUs, summing to 48 s.", "r²SCAN+rVV10+SOC single point with band energies (54 atoms, 12 k-points, bands at 14 k-points): 60 s on 16 vCPUs (Intel Xeon).", "Together these used 99 vCPU-minutes."]}}